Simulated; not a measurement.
{"material": "Al₃Sc(111) on TiO₂(110) (rutile structure)", "family": "metal films on ceramics with which they would react", "design": {"metal": "Al3Sc(111)", "substrate": "TiO2(110)"}, "interface": "Al₃Sc(111) on TiO₂(110) (rutile structure)", "metal_structure": "L1₂", "model": "A clean film on a clean face, at 0 K. It is strained to a common cell with at least six of its atoms to a layer, and never to a smaller one or a multiple of that, even where the two lattices match, so it usually meets the face at many different sites. The work of adhesion is the work to part them, or twice the metal's surface energy if that is less. The contact angle follows from it by the Young–Dupré equation.", "method": "r²SCAN+rVV10 with PAW, in the DFT code. The film was then moved to slabs of six and of seven layers, relaxed beforehand in the face's smallest cell. The work to part is the mean on those two, and the DFT structure and the distances are on seven layers. The ceramic's surface energy is the mean for slabs of six and of seven layers, which give 0.87 and 0.96 J/m², by r²SCAN+rVV10, with its own PAW datasets and a smooth cutoff centred on 540 eV. Those two had every atom free, 0.05 eV of smearing and a dipole correction. Each material's crystal, the ceramic's surface energy, the metal's and an insulator's band edges were calculated once beforehand, and aren't among this design's timed runs. The crystals and edges are from the DFT code, and a surface energy whose method isn't given above is from the DFT code.", "check_against_measurements": {"summary": "This method failed its check. On 45 pairs that would react, changes in the work of adhesion were 1.3 J/m² from those of liquid drops, mostly read at second hand, where 0.45 was allowed and predicting none gives 0.94. Under half of the large changes had the right sign. The drops' works were divided by 0.78, for temperature. A real drop lies on the products of its reaction, while this film lies on the unreacted crystal. The angle was not scored, and the height and any barrier are unchecked.", "properties": {}}, "warnings": ["There is no Hubbard U, and no spin unless the metal is a magnet, so electrons that pass to the oxide's cations are poorly described.", "The film is perfectly ordered, and none of its elements is let gather at a face. Its contact angle is only formal."], "caution": "Some of these results are doubtful; see the notes after them.", "work_of_adhesion_J_per_m2": 1.62, "work_to_part_J_per_m2": 1.62, "work_to_part_before_sides_relax_J_per_m2": null, "work_to_part_by_PET_MAD_J_per_m2": null, "given_back_as_sides_relax_J_per_m2": null, "contact_angle_degrees": 86, "metal_surface_energy_J_per_m2": 1.5, "ceramic_surface_energy_mean_of_both_faces_J_per_m2": 0.91, "first_layer_above_highest_ceramic_atom_angstrom": 1.18, "first_layer_to_nearest_ceramic_atom": {"Al–O": {"least_angstrom": 1.77, "mean_angstrom": 2.21, "film_atoms": 12, "film_atoms_near_the_least": 9, "near_means_within_angstrom": 0.35}, "Al–Ti": {"least_angstrom": 2.82, "mean_angstrom": 3.17, "film_atoms": 12, "film_atoms_near_the_least": 5, "near_means_within_angstrom": 0.35}, "Sc–O": {"least_angstrom": 2.17, "mean_angstrom": 2.23, "film_atoms": 4, "film_atoms_near_the_least": 4, "near_means_within_angstrom": 0.35}, "Sc–Ti": {"least_angstrom": 2.89, "mean_angstrom": 3.08, "film_atoms": 4, "film_atoms_near_the_least": 4, "near_means_within_angstrom": 0.35}}, "in_the_top_angstrom_of_a_cell_of_the_bare_face": "1 O", "area_angstrom2": 114.8, "film_principal_strains": [0.0233, -0.027], "angle_as_laid_between_film_shortest_in_plane_bond_and_face_shortest_repeat_degrees": 0.0, "k_mesh": [4, 2, 1], "electron_barrier_with_HSE06_edges_eV": null, "ceramic_HSE06_gap_on_its_mesh_eV": 3.39, "barrier_range_over_the_middle_atoms_eV": null, "barrier_definition": "The bulk's HSE06 conduction edge, lined up on the electrostatic potential at the slab's middle atoms, less the slab's r²SCAN+rVV10 Fermi level. The range is the span of those atoms' line-ups. That span is between single sites of a thin, relaxed slab, and isn't the mean's error. In 173 test designs the innermost atoms alone moved the mean by at most about 0.25 eV.", "bulk_HSE06_and_r2SCAN_edges_seconds_on_16_CPUs": 7, "crystals": ["Al₃Sc is indexed in Pm-3m, with a = 4.079 Å, as DFT relaxed it. It started from the Materials Project's entry mp-2121, which PET-MAD relaxed first."], "structure_relaxed_by_PET_MAD": {"cell_angstrom": [[0.0, 5.904, 0.0], [-19.445, 0.0, 0.0], [0.0, 0.0, 28.715]], "elements": ["O", "O", "O", "O", "O", "O", "Ti", "Ti", "Ti", "Ti", "Ti", "Ti", "Ti", "Ti", "Ti", "Ti", "Ti", "Ti", "O", "O", "O", "O", "O", "O", "O", "O", "O", "O", "O", "O", "O", "O", "O", "O", "O", "O", "O", "O", "O", "O", "O", "O", "Ti", "Ti", "Ti", "Ti", "Ti", "Ti", "Ti", "Ti", "Ti", "Ti", "Ti", "Ti", "O", "O", "O", "O", "O", "O", "O", "O", "O", "O", "O", "O", "O", "O", "O", "O", "O", "O", "O", "O", "O", "O", "O", "O", "Ti", "Ti", "Ti", "Ti", "Ti", "Ti", "Ti", "Ti", "Ti", "Ti", "Ti", "Ti", "O", "O", "O", "O", "O", "O", "O", "O", "O", "O", "O", "O", "O", "O", "O", "O", "O", "O", "Al", "Al", "Al", "Al", "Al", "Al", "Al", "Al", "Al", "Al", "Al", "Al", "Sc", "Sc", "Sc", "Sc", "Al", "Al", "Al", "Al", "Al", "Al", "Al", "Al", "Al", "Al", "Al", "Al", "Sc", "Sc", "Sc", "Sc", "Al", "Al", "Al", "Al", "Al", "Al", "Al", "Al", "Al", "Al", "Al", "Al", "Sc", "Sc", "Sc", "Sc", "Al", "Al", "Al", "Al", "Al", "Al", "Al", "Al", "Al", "Al", "Al", "Al", "Sc", "Sc", "Sc", "Sc"], "positions_angstrom": [[-3.239, 0.01, 5.5], [-9.721, 0.01, 5.5], [-16.203, 0.01, 5.5], [-3.239, 2.961, 5.5], [-9.721, 2.961, 5.5], [-16.203, 2.961, 5.5], [-19.444, 0.002, 6.844], [-6.48, 0.002, 6.844], [-12.962, 0.002, 6.844], [-19.444, 2.954, 6.844], [-6.48, 2.954, 6.844], [-12.962, 2.954, 6.844], [-3.239, 1.492, 6.58], [-9.721, 1.492, 6.58], [-16.202, 1.492, 6.58], [-3.239, 4.443, 6.58], [-9.721, 4.443, 6.58], [-16.202, 4.443, 6.58], [-5.279, 1.484, 6.556], [-11.76, 1.484, 6.556], [-18.242, 1.484, 6.556], [-5.279, 4.436, 6.556], [-11.76, 4.436, 6.556], [-18.242, 4.436, 6.556], [-1.199, 1.484, 6.554], [-7.681, 1.484, 6.554], [-14.162, 1.484, 6.554], [-1.199, 4.436, 6.554], [-7.681, 4.436, 6.554], [-14.162, 4.436, 6.554], [-3.239, 0.001, 8.021], [-9.721, 0.001, 8.021], [-16.203, 0.001, 8.021], [-3.239, 2.953, 8.021], [-9.721, 2.953, 8.021], [-16.203, 2.953, 8.021], [-19.445, 0.002, 8.69], [-6.482, 0.002, 8.69], [-12.963, 0.002, 8.69], [-19.445, 2.953, 8.69], [-6.482, 2.953, 8.69], [-12.963, 2.953, 8.69], [-3.241, 0.0, 9.963], [-9.723, 0.0, 9.963], [-16.204, 0.0, 9.963], [-3.241, 2.952, 9.963], [-9.723, 2.952, 9.963], [-16.204, 2.952, 9.963], [0.0, 1.476, 9.963], [-6.482, 1.476, 9.963], [-12.964, 1.476, 9.963], [0.0, 4.428, 9.963], [-6.482, 4.428, 9.963], [-12.964, 4.428, 9.963], [-1.972, 1.476, 9.963], [-8.454, 1.476, 9.963], [-14.936, 1.476, 9.963], [-1.972, 4.428, 9.963], [-8.454, 4.428, 9.963], [-14.936, 4.428, 9.963], [-4.509, 1.476, 9.963], [-10.991, 1.476, 9.963], [-17.473, 1.476, 9.963], [-4.509, 4.428, 9.963], [-10.991, 4.428, 9.963], [-17.473, 4.428, 9.963], [-19.431, -0.012, 11.361], [-6.508, 0.007, 11.286], [-12.946, -0.006, 11.284], [-19.43, 2.967, 11.361], [-6.507, 2.945, 11.287], [-12.946, 2.96, 11.283], [-3.158, 5.874, 12.047], [-9.706, 5.898, 12.023], [-16.31, 5.939, 12.051], [-3.162, 2.976, 12.045], [-9.706, 2.958, 12.023], [-16.309, 2.909, 12.052], [-19.468, 0.021, 13.228], [-6.457, -0.007, 13.166], [-12.981, 0.017, 13.176], [-19.467, 2.928, 13.226], [-6.453, 2.963, 13.168], [-12.982, 2.934, 13.176], [-3.264, 1.471, 13.162], [-9.764, 1.474, 13.224], [-16.222, 1.47, 13.324], [-3.238, 4.421, 13.24], [-9.67, 4.426, 13.268], [-16.139, 4.423, 13.077], [-5.161, 1.475, 13.236], [-11.696, 1.476, 13.346], [-18.153, 1.474, 13.666], [-5.174, 4.43, 13.386], [-11.81, 4.427, 13.718], [-18.128, 4.427, 13.707], [-1.302, 1.477, 13.51], [-7.638, 1.478, 13.715], [-14.278, 1.477, 13.434], [-1.306, 4.428, 13.7], [-7.726, 4.428, 13.416], [-14.296, 4.43, 13.224], [-3.353, 0.113, 14.805], [-9.705, -0.001, 14.536], [-16.162, -0.123, 14.842], [-3.354, 2.849, 14.8], [-9.705, 2.954, 14.538], [-16.163, 3.08, 14.843], [-21.918, 7.382, 15.994], [-36.951, 4.428, 15.506], [-31.767, 7.379, 16.092], [-26.64, 4.431, 16.149], [-19.564, 8.7, 16.366], [-34.074, 5.848, 16.026], [-29.312, 8.767, 16.313], [-24.346, 5.918, 16.029], [-19.564, 6.063, 16.364], [-34.073, 8.918, 16.021], [-29.306, 5.991, 16.313], [-24.344, 8.851, 16.03], [-21.781, 4.432, 16.03], [-36.587, 7.381, 16.114], [-31.658, 4.429, 15.991], [-26.792, 7.386, 15.99], [-23.606, 4.432, 18.343], [-18.722, 7.384, 18.547], [-33.365, 4.432, 18.425], [-28.437, 7.382, 18.494], [-21.172, 5.893, 18.508], [-35.76, 8.887, 18.465], [-30.976, 5.915, 18.475], [-26.012, 8.84, 18.476], [-21.172, 8.875, 18.511], [-35.758, 5.88, 18.469], [-30.975, 8.85, 18.478], [-26.012, 5.926, 18.477], [-23.585, 7.383, 18.487], [-18.7, 4.432, 18.497], [-33.416, 7.384, 18.507], [-28.459, 4.428, 18.498], [-20.388, 4.43, 20.86], [-34.972, 7.382, 20.86], [-30.111, 4.43, 20.86], [-25.25, 7.382, 20.86], [-22.819, 8.858, 20.86], [-37.403, 5.906, 20.86], [-32.542, 8.858, 20.86], [-27.68, 5.906, 20.86], [-22.819, 5.906, 20.86], [-37.403, 8.858, 20.86], [-32.542, 5.906, 20.86], [-27.68, 8.858, 20.86], [-20.388, 7.382, 20.86], [-34.972, 4.43, 20.86], [-30.111, 7.382, 20.86], [-25.25, 4.43, 20.86], [-22.009, 7.382, 23.215], [-36.593, 4.43, 23.215], [-31.731, 7.382, 23.215], [-26.87, 4.43, 23.215], [-19.578, 8.858, 23.215], [-34.162, 5.906, 23.215], [-29.301, 8.858, 23.215], [-24.439, 5.906, 23.215], [-19.578, 5.906, 23.215], [-34.162, 8.858, 23.215], [-29.301, 5.906, 23.215], [-24.439, 8.858, 23.215], [-22.009, 4.43, 23.215], [-36.593, 7.382, 23.215], [-31.731, 4.43, 23.215], [-26.87, 7.382, 23.215]]}, "structure_relaxed_by_DFT": {"cell_angstrom": [[0.0, 5.904, 0.0], [-19.445, 0.0, 0.0], [0.0, 0.0, 41.75]], "elements": ["O", "O", "O", "O", "O", "O", "Ti", "Ti", "Ti", "Ti", "Ti", "Ti", "Ti", "Ti", "Ti", "Ti", "Ti", "Ti", "O", "O", "O", "O", "O", "O", "O", "O", "O", "O", "O", "O", "O", "O", "O", "O", "O", "O", "O", "O", "O", "O", "O", "O", "Ti", "Ti", "Ti", "Ti", "Ti", "Ti", "Ti", "Ti", "Ti", "Ti", "Ti", "Ti", "O", "O", "O", "O", "O", "O", "O", "O", "O", "O", "O", "O", "O", "O", "O", "O", "O", "O", "O", "O", "O", "O", "O", "O", "Ti", "Ti", "Ti", "Ti", "Ti", "Ti", "Ti", "Ti", "Ti", "Ti", "Ti", "Ti", "O", "O", "O", "O", "O", "O", "O", "O", "O", "O", "O", "O", "O", "O", "O", "O", "O", "O", "O", "O", "O", "O", "O", "O", "Ti", "Ti", "Ti", "Ti", "Ti", "Ti", "Ti", "Ti", "Ti", "Ti", "Ti", "Ti", "O", "O", "O", "O", "O", "O", "O", "O", "O", "O", "O", "O", "O", "O", "O", "O", "O", "O", "O", "O", "O", "O", "O", "O", "Ti", "Ti", "Ti", "Ti", "Ti", "Ti", "Ti", "Ti", "Ti", "Ti", "Ti", "Ti", "O", "O", "O", "O", "O", "O", "O", "O", "O", "O", "O", "O", "O", "O", "O", "O", "O", "O", "O", "O", "O", "O", "O", "O", "Ti", "Ti", "Ti", "Ti", "Ti", "Ti", "Ti", "Ti", "Ti", "Ti", "Ti", "Ti", "O", "O", "O", "O", "O", "O", "O", "O", "O", "O", "O", "O", "O", "O", "O", "O", "O", "O", "O", "O", "O", "O", "O", "O", "Ti", "Ti", "Ti", "Ti", "Ti", "Ti", "Ti", "Ti", "Ti", "Ti", "Ti", "Ti", "O", "O", "O", "O", "O", "O", "O", "O", "O", "O", "O", "O", "O", "O", "O", "O", "O", "O", "Al", "Al", "Al", "Al", "Al", "Al", "Al", "Al", "Al", "Al", "Al", "Al", "Sc", "Sc", "Sc", "Sc", "Al", "Al", "Al", "Al", "Al", "Al", "Al", "Al", "Al", "Al", "Al", "Al", "Sc", "Sc", "Sc", "Sc", "Al", "Al", "Al", "Al", "Al", "Al", "Al", "Al", "Al", "Al", "Al", "Al", "Sc", "Sc", "Sc", "Sc", "Al", "Al", "Al", "Al", "Al", "Al", "Al", "Al", "Al", "Al", "Al", "Al", "Sc", "Sc", "Sc", "Sc"], "positions_angstrom": [[-2.976, -0.007, 5.497], [-9.474, -0.007, 5.495], [-15.952, -0.007, 5.509], [-2.976, 2.945, 5.497], [-9.474, 2.945, 5.495], [-15.952, 2.944, 5.509], [0.257, -0.007, 7.028], [-6.226, -0.007, 6.994], [-12.71, -0.007, 7.018], [0.257, 2.945, 7.028], [-6.226, 2.945, 6.994], [-12.71, 2.945, 7.018], [-2.981, 1.468, 6.558], [-9.47, 1.468, 6.556], [-15.95, 1.468, 6.57], [-2.981, 4.42, 6.558], [-9.47, 4.42, 6.556], [-15.95, 4.42, 6.57], [-5.004, 1.469, 6.654], [-11.488, 1.469, 6.674], [-17.968, 1.469, 6.684], [-5.004, 4.421, 6.654], [-11.488, 4.421, 6.674], [-17.968, 4.421, 6.684], [-0.964, 1.469, 6.682], [-7.448, 1.469, 6.654], [-13.931, 1.469, 6.674], [-0.964, 4.421, 6.682], [-7.448, 4.421, 6.654], [-13.931, 4.421, 6.675], [-2.988, -0.007, 8.046], [-9.465, -0.007, 8.044], [-15.948, -0.007, 8.059], [-2.988, 2.945, 8.046], [-9.465, 2.945, 8.044], [-15.948, 2.945, 8.059], [0.245, -0.001, 21.955], [-6.235, 0.012, 21.823], [-12.728, 0.007, 21.891], [0.245, 2.943, 21.955], [-6.235, 2.93, 21.823], [-12.728, 2.935, 21.891], [-3.002, -0.007, 22.997], [-9.481, -0.011, 23.027], [-15.97, -0.005, 23.018], [-3.002, 2.948, 22.997], [-9.481, 2.953, 23.027], [-15.97, 2.946, 23.018], [0.237, 1.471, 23.158], [-6.248, 1.471, 23.024], [-12.723, 1.471, 23.112], [0.239, 4.423, 23.173], [-6.25, 4.423, 22.988], [-12.723, 4.423, 23.094], [-1.73, 1.471, 23.174], [-8.209, 1.471, 23.163], [-14.694, 1.471, 23.216], [-1.728, 4.423, 23.155], [-8.204, 4.423, 23.09], [-14.698, 4.423, 23.201], [-4.287, 1.471, 23.18], [-10.749, 1.471, 23.224], [-17.244, 1.471, 23.198], [-4.286, 4.423, 23.147], [-10.755, 4.423, 23.163], [-17.241, 4.423, 23.193], [0.236, -0.018, 24.594], [-6.307, -0.033, 24.396], [-12.707, -0.03, 24.479], [0.236, 2.961, 24.594], [-6.307, 2.976, 24.396], [-12.707, 2.973, 24.479], [-2.943, -0.027, 25.126], [-9.399, -0.097, 25.191], [-16.041, 0.002, 25.187], [-2.943, 2.971, 25.126], [-9.399, 3.041, 25.191], [-16.04, 2.941, 25.187], [0.188, 0.029, 26.436], [-6.202, -0.01, 26.196], [-12.714, 0.028, 26.317], [0.186, 2.917, 26.436], [-6.202, 2.956, 26.196], [-12.713, 2.917, 26.317], [-3.038, 1.471, 26.237], [-9.483, 1.472, 26.237], [-15.982, 1.472, 26.313], [-3.013, 4.423, 26.284], [-9.483, 4.424, 26.503], [-15.879, 4.423, 26.29], [-4.949, 1.472, 26.315], [-11.384, 1.472, 26.411], [-17.898, 1.473, 26.81], [-4.938, 4.424, 26.456], [-11.478, 4.424, 26.931], [-17.917, 4.425, 26.85], [-1.132, 1.472, 26.669], [-7.407, 1.472, 26.647], [-14.052, 1.473, 26.551], [-1.155, 4.425, 26.864], [-7.434, 4.425, 26.893], [-14.022, 4.424, 26.521], [-3.238, 0.109, 27.897], [-9.287, 0.135, 27.743], [-15.998, -0.096, 27.944], [-3.239, 2.838, 27.897], [-9.287, 2.811, 27.743], [-15.997, 3.041, 27.943], [3.472, -0.007, 18.617], [-2.979, -0.008, 18.591], [-9.491, -0.01, 18.602], [3.472, 2.948, 18.617], [-2.979, 2.949, 18.591], [-9.491, 2.951, 18.602], [0.241, -0.006, 19.9], [-6.241, -0.005, 19.785], [-12.723, -0.005, 19.857], [0.241, 2.946, 19.9], [-6.241, 2.945, 19.785], [-12.723, 2.945, 19.857], [3.482, 1.47, 19.796], [-3.0, 1.47, 19.774], [-9.484, 1.47, 19.788], [3.482, 4.422, 19.796], [-3.0, 4.422, 19.778], [-9.484, 4.422, 19.793], [1.511, 1.47, 19.933], [-4.968, 1.47, 19.841], [-11.459, 1.47, 19.891], [1.511, 4.422, 19.936], [-4.969, 4.422, 19.854], [-11.458, 4.422, 19.904], [-1.026, 1.47, 19.929], [-7.51, 1.47, 19.85], [-13.998, 1.47, 19.891], [-1.026, 4.422, 19.934], [-7.51, 4.422, 19.865], [-13.997, 4.422, 19.899], [3.489, -0.003, 21.174], [-3.016, -0.001, 21.144], [-9.488, 0.004, 21.16], [3.489, 2.944, 21.174], [-3.016, 2.942, 21.144], [-9.488, 2.937, 21.16], [6.722, -0.005, 15.354], [0.251, -0.006, 15.375], [-6.235, -0.004, 15.319], [6.722, 2.945, 15.354], [0.251, 2.945, 15.375], [-6.235, 2.944, 15.319], [3.486, -0.006, 16.489], [-2.992, -0.006, 16.474], [-9.478, -0.006, 16.479], [3.486, 2.946, 16.489], [-2.992, 2.946, 16.474], [-9.478, 2.946, 16.479], [6.727, 1.47, 16.647], [0.246, 1.47, 16.674], [-6.236, 1.47, 16.597], [6.727, 4.422, 16.644], [0.246, 4.422, 16.674], [-6.236, 4.422, 16.592], [4.756, 1.47, 16.628], [-1.722, 1.47, 16.61], [-8.206, 1.47, 16.604], [4.756, 4.422, 16.626], [-1.722, 4.422, 16.608], [-8.206, 4.422, 16.6], [2.215, 1.47, 16.627], [-4.266, 1.47, 16.602], [-10.75, 1.47, 16.607], [2.215, 4.422, 16.626], [-4.266, 4.422, 16.598], [-10.75, 4.422, 16.603], [6.729, -0.008, 17.914], [0.242, -0.007, 17.946], [-6.238, -0.009, 17.871], [6.729, 2.948, 17.914], [0.242, 2.947, 17.946], [-6.238, 2.949, 17.871], [9.967, -0.007, 12.054], [3.488, -0.007, 12.069], [-2.981, -0.007, 12.053], [9.967, 2.945, 12.054], [3.488, 2.945, 12.069], [-2.981, 2.945, 12.053], [6.731, -0.007, 13.443], [0.251, -0.007, 13.466], [-6.231, -0.007, 13.398], [6.731, 2.945, 13.443], [0.251, 2.945, 13.466], [-6.231, 2.945, 13.398], [9.972, 1.468, 13.23], [3.49, 1.468, 13.243], [-2.988, 1.468, 13.229], [9.972, 4.42, 13.23], [3.49, 4.42, 13.243], [-2.988, 4.42, 13.229], [7.994, 1.469, 13.354], [1.514, 1.469, 13.367], [-4.966, 1.469, 13.328], [7.994, 4.421, 13.356], [1.514, 4.421, 13.367], [-4.966, 4.421, 13.329], [5.467, 1.469, 13.351], [-1.012, 1.469, 13.364], [-7.496, 1.469, 13.326], [5.467, 4.421, 13.352], [-1.012, 4.421, 13.365], [-7.496, 4.421, 13.327], [9.975, -0.006, 14.608], [3.492, -0.006, 14.623], [-2.995, -0.006, 14.606], [9.975, 2.945, 14.608], [3.492, 2.945, 14.623], [-2.995, 2.945, 14.606], [13.218, -0.007, 8.788], [6.732, -0.007, 8.81], [0.257, -0.007, 8.82], [13.218, 2.945, 8.788], [6.732, 2.945, 8.81], [0.257, 2.945, 8.82], [9.976, -0.007, 9.866], [3.494, -0.007, 9.88], [-2.985, -0.007, 9.868], [9.976, 2.945, 9.866], [3.494, 2.945, 9.88], [-2.985, 2.945, 9.868], [13.218, 1.469, 10.177], [6.735, 1.469, 10.204], [0.254, 1.469, 10.217], [13.218, 4.421, 10.176], [6.735, 4.421, 10.204], [0.254, 4.421, 10.217], [11.26, 1.469, 10.045], [4.778, 1.469, 10.064], [-1.702, 1.469, 10.052], [11.26, 4.421, 10.045], [4.778, 4.421, 10.063], [-1.702, 4.421, 10.051], [8.691, 1.469, 10.046], [2.21, 1.469, 10.063], [-4.27, 1.469, 10.046], [8.691, 4.421, 10.046], [2.21, 4.421, 10.063], [-4.27, 4.421, 10.045], [13.217, -0.007, 11.354], [6.738, -0.007, 11.377], [0.252, -0.007, 11.388], [13.217, 2.945, 11.354], [6.738, 2.945, 11.377], [0.252, 2.945, 11.388], [-21.866, 7.378, 29.095], [-36.867, 4.426, 28.652], [-31.761, 7.377, 29.173], [-26.562, 4.426, 28.841], [-19.511, 8.7, 29.447], [-34.06, 5.848, 29.202], [-29.411, 8.782, 29.379], [-24.289, 5.951, 29.074], [-19.511, 6.055, 29.447], [-34.06, 8.906, 29.202], [-29.411, 5.973, 29.379], [-24.29, 8.803, 29.074], [-21.722, 4.426, 29.082], [-36.588, 7.378, 29.063], [-31.694, 4.425, 29.125], [-26.957, 7.377, 28.81], [-23.624, 4.426, 31.374], [-18.68, 7.378, 31.609], [-33.35, 4.426, 31.558], [-28.454, 7.378, 31.489], [-21.175, 5.887, 31.554], [-35.749, 8.885, 31.508], [-30.97, 5.898, 31.574], [-26.035, 8.822, 31.46], [-21.175, 8.868, 31.553], [-35.749, 5.872, 31.508], [-30.97, 8.858, 31.574], [-26.035, 5.933, 31.46], [-23.6, 7.378, 31.509], [-18.692, 4.426, 31.55], [-33.398, 7.378, 31.548], [-28.448, 4.426, 31.476], [-20.394, 4.427, 33.898], [-34.978, 7.379, 33.898], [-30.117, 4.427, 33.898], [-25.256, 7.379, 33.898], [-22.825, 8.855, 33.898], [-37.409, 5.903, 33.898], [-32.548, 8.855, 33.898], [-27.686, 5.903, 33.898], [-22.825, 5.903, 33.898], [-37.409, 8.855, 33.898], [-32.548, 5.903, 33.898], [-27.686, 8.855, 33.898], [-20.394, 7.379, 33.898], [-34.978, 4.427, 33.898], [-30.117, 7.379, 33.898], [-25.256, 4.427, 33.898], [-22.015, 7.379, 36.254], [-36.599, 4.427, 36.254], [-31.738, 7.379, 36.254], [-26.876, 4.427, 36.254], [-19.584, 8.855, 36.254], [-34.168, 5.903, 36.254], [-29.307, 8.855, 36.254], [-24.446, 5.903, 36.254], [-19.584, 5.903, 36.254], [-34.168, 8.855, 36.254], [-29.307, 5.903, 36.254], [-24.446, 8.855, 36.254], [-22.015, 4.427, 36.254], [-36.599, 7.379, 36.254], [-31.738, 4.427, 36.254], [-26.876, 7.379, 36.254]]}, "notes_on_the_results": {"warnings": ["The ceramic's top, from which the height is taken, is at its highest O, and 0.37 Å above the bare face's. Of the atoms in its outer 1 Å, 13 of 13 O have risen by 0.17 to 0.50 Å.", "The energies of rutile's (110) slabs swing between odd and even numbers of layers. The work to part is 1.54 J/m² on six layers and 1.70 on seven, and thicker slabs weren't tried under this film.", "By PET-MAD's energies of known phases, these two would react, by 0.32 eV an atom. This is their contact before any new phase has grown."], "why_null": "work_to_part_before_sides_relax_J_per_m2, work_to_part_by_PET_MAD_J_per_m2 and given_back_as_sides_relax_J_per_m2 weren't calculated for the slabs that give the work to part. Values of electron_barrier_with_HSE06_edges_eV and barrier_range_over_the_middle_atoms_eV that aren't known to be sound are left out."}, "run_times": ["search of a film's placings with PET-MAD (172 atoms): 271 s on 16 vCPUs (AMD EPYC).", "r²SCAN+rVV10 relaxation of a slab, 5 runs (64 to 172 atoms): 46 to 2,097 s each on 16 vCPUs (AMD EPYC, Intel Xeon).", "r²SCAN+rVV10 relaxation of a joined cell, 2 runs (280 to 316 atoms): 664 to 3,442 s each on 32 vCPUs (AMD EPYC, Intel Xeon).", "r²SCAN+rVV10 relaxation of a bare slab, 4 runs (216 to 252 atoms): 135 to 853 s each on 32 vCPUs (Intel Xeon).", "r²SCAN+rVV10 relaxation of a bare film in the DFT code, 4 runs (64 atoms): 37 to 130 s each on 16 vCPUs (AMD EPYC, Intel Xeon)."]}